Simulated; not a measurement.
{"formula": "MgGa2S4", "space_group": "C2/c", "property": "relaxed structure and ground state", "method": {"name": "revPBE+D3", "program": "dft", "in_general": "The crystal is relaxed with density functional theory in a plane-wave PAW code, using revPBE+D3, with spin. That is revPBE, a GGA functional, with the D3(BJ) correction for dispersion forces. DFT starts from a learned potential's guess (PET-MAD or PET-OMat) where that lies near the starting structure, and from the starting structure too where the guess goes far. A few collinear magnetic orders are tried wherever a moment survives, and the relaxation keeps the starting symmetry unless such an order lowers it. All this is at 0 K, for perfectly ordered crystals, without zero-point energy, spin–orbit coupling or a Hubbard U."}, "values": {"volume_Å3_per_atom": 20.12, "density_g_per_cm3": 3.44, "formation_energy_eV_per_atom": -0.985, "band_gap_eV": 2.23, "least_direct_gap_eV": 2.23, "magnetic_order": "none"}, "structure": {"cell": {"a": 12.513, "b": 22.425, "c": 6.361, "beta": 108.75}, "sites": [["Mg", "4e", 0, 0.0425, 0.25], ["Mg", "4e", 0, 0.2146, 0.25], ["Mg", "4e", 0, 0.8709, 0.25], ["Ga", "8f", 0.182, 0.299, 0.8517], ["Ga", "8f", 0.2033, 0.3749, 0.3758], ["Ga", "8f", 0.2058, 0.4597, 0.8766], ["S", "8f", 0.1098, 0.0439, 0.9821], ["S", "8f", 0.11, 0.1296, 0.4815], ["S", "8f", 0.1151, 0.2985, 0.4828], ["S", "8f", 0.126, 0.2142, 0.993], ["S", "8f", 0.1167, 0.3813, -0.0078], ["S", "8f", 0.1238, 0.459, 0.491]], "relaxed_in": "revPBE+D3", "starting_structure": "a calculated one from the Materials Project", "before_relaxation": {"space_group": "C2/c", "cell": {"a": 12.826, "b": 22.622, "c": 6.414, "beta": 108.61}, "sites": [["Mg", "4e", 0, 0.0444, 0.25], ["Mg", "4e", 0, 0.2186, 0.25], ["Mg", "4e", 0, 0.8706, 0.25], ["Ga", "8f", 0.1857, 0.2995, 0.855], ["Ga", "8f", 0.2096, 0.3751, 0.3837], ["Ga", "8f", 0.2137, 0.4597, 0.8844], ["S", "8f", 0.1067, 0.0437, 0.9813], ["S", "8f", 0.1083, 0.1322, 0.481], ["S", "8f", 0.1168, 0.3023, 0.4896], ["S", "8f", 0.1277, 0.2167, 0.9953], ["S", "8f", 0.1288, 0.3819, 0.0024], ["S", "8f", 0.1364, 0.4594, 0.5014]]}}, "notes_on_the_results": {"notes": ["Relaxed MgGa₂S₄: space group C2/c, 42 atoms in the primitive cell, 20.12 Å³ per atom, 3.44 g/cm³", "Neighbours: Mg1, Mg2 and Mg3 have 6 S at 2.51 to 2.64 Å [MgS₆ octahedron, angles 81 to 99°]. Ga1, Ga2 and Ga3 have 4 S at 2.19 to 2.36 Å [GaS₄ tetrahedron, angles 98 to 120°]. S1 and S2 have 1 Ga at 2.19 to 2.22 Å and 3 Mg at 2.51 to 2.56 Å. S3 has 2 Ga at 2.22 and 2.26 Å (105° apart) and 1 Mg at 2.54 Å. S4 has 2 Ga at 2.30 and 2.31 Å (82° apart) and 2 Mg at 2.61 and 2.64 Å. S5 and S6 have 3 Ga at 2.31 to 2.36 Å. The shortest Ga–Ga distance is 3.04 Å and Mg–Mg 3.71 Å.", "Formation energy: −0.985 eV per atom, from hcp Mg (space group P6_3/mmc), α-Ga (space group Cmce) and orthorhombic S₈ (space group Fddd).", "Magnetism: no moments survive from a start with parallel spins.", "Band gap (revPBE+D3): 2.23 eV, direct, at Γ."]}, "run_times": {"this_calculation": ["The learned potential PET-MAD, first guess at the structure, which DFT may not use (42 atoms): 14 s on 4 vCPUs (AMD EPYC).", "revPBE+D3 single point, 2 runs (42 atoms): 21 s (45 k-points) and 27 s (12 k-points, spin-polarised) on 16 vCPUs.", "revPBE+D3 relaxation (42 atoms, 12 k-points, 7 steps): 12 s on 16 vCPUs (AMD EPYC).", "revPBE+D3 single point with band energies (42 atoms, 12 k-points, bands at 58 k-points): 25 s on 16 vCPUs (AMD EPYC).", "revPBE+D3 single point with band energies (42 atoms, 12 k-points, bands at 5 k-points): 20 s on 4 vCPUs (Intel Xeon).", "s-dftd3, D3 dispersion energies at several volumes (42 atoms): 1 s on 4 vCPUs (AMD EPYC).", "Together these used 25 vCPU-minutes."]}}